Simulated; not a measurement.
{"fragment": "SiF", "formula": "SiF", "face": "Mo(110)", "about": "Part of a network of reactions for the thermal atomic layer deposition of Mo on itself. The slab was cut from the crystal at rev-vdW-DF2's lattice (a = 3.149 Å), and is 6.7 Å thick, with its lowest 50% of atoms held. In rev-vdW-DF2's tests of this slab with Cl, CO and an adatom, a finer k-mesh than the energies' moved an energy of adsorption by up to 0.03 eV (1.5%), a wider cell (where the site was the same) by 0.02 eV (0.8%), and more held layers by 0.02 eV (0.9%), where the percentages are of those energies' mean size. ", "method": "Plane-wave PAW DFT. rev-vdW-DF2 made the structures and vibrations, from starts that learned potentials proposed, and r²SCAN+rVV10, optB88-vdW and RPBE are single points on those structures. optB88-vdW is close kin to rev-vdW-DF2, so their agreement shows little, and RPBE has no dispersion, so it binds large fragments too weakly. A star marks what is adsorbed. Each fragment is alone in its cell on a clean face, where a film that grows is crowded and rough. Energies are electronic, with no zero-point energy unless they say so. The slab is Mo64, with its lowest 32 atoms held, in a cell of 1.12 nm² by 22.5 Å, with a dipole correction. Its k-mesh is 2×2 shifted for structures and 3×3 for energies, which are extrapolated from a Gaussian smearing of 0.2 eV. Each energy had a search for lower electronic states. rev-vdW-DF2's also tested for a magnet, and the other methods have spin only where it found one. Free molecules and solids were relaxed in rev-vdW-DF2 too, in cells and meshes of their own, and each method has one cutoff for them and the slab. Atoms count as bonded within 1.22 times the sum of their covalent radii plus 0.1 Å, and hollows of different stacking aren't told apart. Wavenumbers are with the slab held still, so by the reduced mass the stretch of a bond to one of its atoms is too low, by up to about half where that atom is much the lighter.", "search": "The learned potential PET-MAD relaxed 40 starts, which were made by docking it at random sites. It then tried 16 changes to the lowest. Another learned potential relaxed 48 more starts. DFT relaxed 1 of the proposed structures.", "known_errors": ["Against 9 binding energies of H, O and small molecules on Ru, Rh and Ir, derived from measurements, the mean absolute error was 0.33 eV (29% of the mean size) in rev-vdW-DF2, 0.49 (43%) in r²SCAN+rVV10, 0.33 (29%) in optB88-vdW and 0.29 (25%) in RPBE. In rev-vdW-DF2, all of them were too strong. RPBE's error is mostly that of NH₃ and two alkanes, which it binds too weakly or not at all. In rev-vdW-DF2, 7 differences between them of over 0.2 eV (0.61 on average) were 25% off, and 100% had the right sign. So rev-vdW-DF2 missed our pass mark (0.2 eV and 25%, with differences under 50% off and 85% right in sign). Trends between faces are barely tested. No measured case had a halogen, a precursor or a large ligand, or was on Mo or a compound.", "A random 75 early fragments were searched again, about three times as hard and from another seed. In rev-vdW-DF2 that found a state over 0.1 eV lower (3% of a mean formation energy) in 6 of them, by at most 0.8 eV. The larger ones among them had had about 50 to 65 starts on PET-MAD, where later ones have 112."], "first_starts_that_became_something_else_on_PET-MAD": {"F* + Si*": 3}, "formation_energy_eV": {"reaction": "HF(g) + SiH4(g) → SiF* + 2.5 H2(g)", "rev-vdW-DF2": -2.66, "r²SCAN+rVV10": -2.83, "optB88-vdW": -2.61, "RPBE": -2.26, "range": "0.57 eV, 22% of their mean size (0.22 eV without RPBE)", "signs": "agree"}, "in_rev-vdW-DF2": {"bonded": "Si to 4 Mo", "bonds_to_the_slab_Å": {"Si2–Mo(s)": [2.45, 2.45, 2.79, 2.79]}, "own_bonds_Å": {"F1–Si2": 1.61}, "bader_charge_e": -0.34, "bader_charges_e": {"F1": -0.86, "Si2": 0.52}, "work_function_eV": {"clean": 4.84, "with_it": 5.19}, "d_band_centre_of_the_bonded_atoms_when_clean_eV": -0.21, "largest_move_of_a_slab_atom_Å": 0.1, "wavenumbers_cm-1": "81 105 172 248 263 844", "structure_Å": "F1 0.00 0.00 3.42; Si2 0.00 0.00 1.80; Mo(s) 1.79 -1.27 0.09; Mo(s) 0.95 1.34 -0.01; Mo(s) -0.95 -1.35 -0.01; Mo(s) -1.80 1.27 0.09"}, "run_times": ["a search for a fragment's poses with the learned potential PET-MAD (66 atoms): 55 s on 16 vCPUs (AMD EPYC).", "relaxations with a learned potential, and not DFT (66 atoms): 4 s on one shared H100.", "rev-vdW-DF2 relaxation of a slab, 2 runs (64 to 66 atoms): 29 to 62 s each on 16 vCPUs (AMD EPYC).", "rev-vdW-DF2 single point on a slab, with a search for lower electronic states, 3 runs (64 to 66 atoms): 19 to 297 s each on 16 vCPUs (AMD EPYC).", "r²SCAN+rVV10 single point on a slab, with a search for lower electronic states, 2 runs (64 to 66 atoms): 123 to 153 s each on 16 vCPUs (AMD EPYC).", "optB88-vdW single point on a slab, with a search for lower electronic states, 2 runs (64 to 66 atoms): 37 to 41 s each on 16 vCPUs (AMD EPYC).", "RPBE single point on a slab, with a search for lower electronic states, 2 runs (64 to 66 atoms): 32 to 33 s each on 16 vCPUs (AMD EPYC).", "rev-vdW-DF2 force constants of an adsorbate by finite differences in the DFT code (66 atoms): 219 s on 16 vCPUs (AMD EPYC)."]}